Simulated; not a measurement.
{"formula": "Y3Ni7Pd2", "space_group": "R-3m", "property": "relaxed structure and formation energy", "method": {"name": "r²SCAN", "program": "dft", "known_error": "On magnetic metals in our tests, it missed measured formation enthalpies by 0.08 eV per atom and volumes by 2% on average. Its competing phases and elements may have used any of our builds. Put on one zero, their energies agreed within 0.13 meV per atom in nine of ten, but about one magnetic run in fifty ended in another state."}, "notes": ["A learned potential took the relaxation's first steps, and DFT finished it. No distortion of lower symmetry was looked for, except any that an order of spins or orbitals brings, so the crystal may be unstable against one.", "The hull is built from a list of measured and predicted phases of these elements, in the same method. Most of those were relaxed by a learned potential and then loosely by DFT, which in a few left the potential's cell as it was.", "In our tests the cohesive energies of 22 transition metals missed by 0.4 eV per atom on average, and a compound carries its elements' errors in proportion.", "The states at the Fermi level are averaged over about 0.1 eV.", "A label such as Y1 counts that element's sites, in the structure's order.", "The formation energy is relative to hcp Y (ferromagnetic in r²SCAN, unlike the real metal; the moments lower that metal by about 40 meV per Y atom), ferromagnetic fcc Ni and fcc Pd (ferromagnetic in r²SCAN, unlike the real metal; the moments lower that metal by about 10 meV per Pd atom).", "Our list of phases has no other structure of this formula, so none was compared."], "caution": "Some of these results are doubtful; see the notes after them.", "structure": {"cell": {"a": 5, "c": 24.905}, "sites": [["Y", "3a", 0, 0, 0], ["Y", "6c", 0, 0, 0.1393], ["Ni", "3b", 0, 0, 0.5], ["Ni", "18h", 0.1658, 0.8342, 0.2467], ["Pd", "6c", 0, 0, 0.3331]], "relaxed_in": "r²SCAN", "before_relaxation": {"source": "a calculated one from the Alexandria database", "space_group": "R-3m", "cell": {"a": 5.051, "c": 25.128}, "sites": [["Y", "3a", 0, 0, 0], ["Y", "6c", 0, 0, 0.1395], ["Ni", "3b", 0, 0, 0.5], ["Ni", "18h", 0.1662, 0.8338, 0.2466], ["Pd", "6c", 0, 0, 0.3329]]}}, "values": {"formation_energy_eV_per_atom": -0.427, "energy_above_hull_meV_per_atom": 57, "cohesive_energy_eV_per_atom": 4.86, "band_gap_eV": 0.0, "states_at_fermi_level_per_eV_per_atom": 0.83, "unenhanced_sommerfeld_coefficient_mJ_per_K2_per_mol_of_atoms": 1.95, "density_g_per_cm3": 8.23, "volume_Å3_per_atom": 14.98, "magnetic_order": "ferromagnetic", "kind_of_order_is_decided_in_this_method": false, "net_moment_μB_per_formula_unit": 1.45, "dimensions_of_bonding": 3, "is_polar": false, "nearest_neighbours_Å": {"Ni–Ni": 2.47, "Ni–Pd": 2.59, "Y–Ni": 2.82, "Y–Pd": 2.89}, "neighbours": {"Y1": "6 Pd at 2.89 Å, 12 Ni at 3.30 Å and 2 Y at 3.47 Å", "Y2": "12 Ni (6 at 2.82, 3 at 2.97 and 3 at 3.04 Å) and 4 Y (3 at 3.19 and 1 at 3.47 Å)", "Ni1": "6 Ni at 2.47 Å and 6 Y at 2.97 Å [icosahedron]", "Ni2": "5 Ni (1 at 2.47, 2 at 2.49 and 2 at 2.51 Å), 2 Pd at 2.59 and 2.60 Å and 5 Y (2 at 2.82, 1 at 3.04 and 2 at 3.30 Å) [icosahedron]", "Pd": "6 Ni (3 at 2.59 and 3 at 2.60 Å), 3 Y at 2.89 Å and 3 Pd at 2.89 Å"}, "lowest_mixture_of_other_formulas": [{"formula": "YNi5", "space_group": "P6/mmm", "share_of_atoms": 0.542, "formation_energy_eV_per_atom": -0.292, "structure_is_from": "the Materials Project"}, {"formula": "Y3Pd4", "space_group": "R-3", "share_of_atoms": 0.292, "formation_energy_eV_per_atom": -0.933, "structure_is_from": "the Materials Project"}, {"formula": "Y5Ni19", "space_group": "R-3m", "share_of_atoms": 0.167, "formation_energy_eV_per_atom": -0.325, "structure_is_by_analogy": true}], "energy_above_that_mixture_meV_per_atom": 57}, "notes_on_the_results": {"notes": ["The magnetic order is undecided, since the lowest states are too close to rank with confidence. DFT often gives a metal weak moments that the real one lacks, so this one's may not be real."]}, "run_times": {"relaxation_and_ground_state": ["The learned potential PET-OMat, first guess at the structure, which DFT may not use (12 atoms): 16 s on 4 vCPUs (AMD EPYC).", "r²SCAN single point, 6 runs (12 atoms): from 11 s (64 k-points, spin-polarised) to 40 s (196 k-points, spin-polarised, light settings) on 4 vCPUs, summing to 2.3 min.", "r²SCAN single point, 16 runs (spin-polarised): from 15 s (12 atoms, 196 k-points, light settings) to 46 s (24 atoms, 256 k-points) on 16 vCPUs, summing to 6.0 min.", "r²SCAN relaxation (12 atoms, 256 k-points, spin-polarised, 4 steps): 15 s on 16 vCPUs (AMD EPYC).", "r²SCAN single point (24 atoms, 128 k-points, spin-polarised, light settings): 2.1 min on 16 vCPUs (AMD EPYC).", "r²SCAN single point with band energies (12 atoms, 512 k-points, bands at 150 k-points, spin-polarised): 27 s on 16 vCPUs (AMD EPYC).", "Together these used 2.5 vCPU-hours."]}}